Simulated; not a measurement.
{"formula": "NiOsF6", "space_group": "R-3", "property": "electric field gradients and quadrupole couplings", "method": {"name": "r²SCAN+U (U = 2.4 eV on Ni)", "program": "our DFT code", "known_error": "These runs use our DFT code's usual PAW data, as the ground state did."}, "notes": ["The gradients are for atoms at rest. Vzz is the tensor's principal value of largest size. A coupling is the size of eQVzz/h, for the isotope's tabulated quadrupole moment Q (Stone, IAEA, INDC(NDS)-0833, 2021).", "Spin–orbit coupling is left out, which can move the gradients at and beside Os. In our tests it moved some heavy elements' by next to nothing, and Bi's in Bi₂Se₃ by over half.", "We haven't compared a gradient at Os with measurement, so the known error doesn't cover it.", "The gradient at Os depends on how its open d shell is filled, which spin–orbit coupling, left out here, can change. In our tests on four salts of Fe with nearly degenerate d orbitals, the splittings were mostly 1.6 to 3 times too large.", "The remaining notes are on the crystal's structure and ground state.", "The magnetic orders were compared without spin–orbit coupling, which is strong on Os, and can change which is lowest.", "r²SCAN+U can choose the wrong magnetic order, or give one to a crystal that really has none."], "caution": "The crystal's structure or ground state is in some doubt; see the notes after the results.", "structure": {"cell": {"a": 4.963, "c": 13.821}, "sites": [["Ni", "3a", 0, 0, 0], ["Os", "3b", 0, 0, 0.5], ["F", "18f", 0.0073, 0.3584, 0.2496]], "relaxed_in": "r²SCAN+U (U = 2.4 eV on Ni)", "starting_structure": "a calculated one, made by putting other elements into a structure from the Materials Project or the Crystallography Open Database and relaxing it with the learned potential PET-OMat"}, "values": {"sites": {"Ni": {"Vzz_1e21_V_per_m2": -2.04, "asymmetry": 0.61, "isotope": "61Ni", "quadrupole_coupling_size_MHz": 8.0, "highest_NQR_line_MHz": 4.24}, "Os": {"Vzz_1e21_V_per_m2": 44.0, "asymmetry": 0.08, "Vzz_axis": "at 35° to its shortest bond (to F)", "isotope": "189Os", "quadrupole_coupling_size_MHz": 915, "highest_NQR_line_MHz": 458}, "F": {"Vzz_1e21_V_per_m2": 15.8, "asymmetry": 0.06}}}, "ground_state": {"method": "r²SCAN+U", "program": "our DFT code", "energy_above_hull_meV_per_atom": 8, "magnetic_order": "antiferromagnetic"}, "notes_on_the_results": {"notes": ["By Löwdin's projections in our DFT code, Os's d orbitals hold 5.67 electrons, and dxy + dx²−y² − (dxz + dyz)/2 − dz² is +0.73, with z along the axis of Vzz. These counts move charge from anions to cations, so they compare only between sites with like neighbours, and to about 0.03 electron. A positive imbalance makes Vzz more positive, but uneven p orbitals, which aren't counted, often outweigh it.", "The gradient at Ni is less sure than the known error says. In our repeats of gradients over 0.3 × 10²¹ V/m² that passed our other checks, our DFT code's and VASP's sizes differed by over a quarter at 17 of 48 sites of Ni, against 4% of the sites of most other elements.", "The gradients are those of the magnetic state, whose order, uneven filling of the orbitals or slight distortion can give a site a gradient or an asymmetry that the structure's symmetry forbids. Where it makes a site's atoms differ, the largest is given. Vzz runs from +14.8 to +15.8 at F. An NQR line leaves out the hyperfine field of that order, which would split it.", "The remaining notes are on the crystal's structure and ground state.", "In its magnetic order, a distortion strains the crystal by up to 0.9% and shifts atoms by up to 0.03 Å, which is averaged out in the structure that is given.", "The crystal has moments on Os, which has no U, and in our tests on such compounds the gap in r²SCAN+U was typically a third of HSE06's."]}, "run_times": {"this_property": ["Our DFT code, r²SCAN+U single point with electric field gradients (16 atoms, 256 k-points, spin-polarised): 46 s on 16 vCPUs (Intel Xeon).", "Our DFT code, r²SCAN+U single point (16 atoms, 256 k-points, spin-polarised): 62 s on 16 vCPUs (Intel Xeon).", "Together these used 29 vCPU-minutes."]}}